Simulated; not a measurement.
{"formula": "LaAsTe", "space_group": "Pnma", "property": "surface energy and band edges", "of": {"face": "(0 0 1)", "termination": "LaTe, with As at 1.19 Å beneath it as cut"}, "method": {"name": "r²SCAN+rVV10 on a slab, with HSE06 for the band edges that are marked so", "program": "dft", "known_error": "In our tests on ten faces, ionisation energies were on average 0.4 eV off in HSE06 and 0.8 in r²SCAN, and up to 1.1 and 1.7 too low (MgO), and seven faces' affinities 0.3 and 0.4 eV off on average, and up to 0.9 and 1.2; the surface energy is untested."}, "notes": ["The cut breaks 12.1 La–Te (3.24 Å) and 6.1 La–As (3.34 Å) bonds per nm², for the two new faces together.", "The slab is bare and stoichiometric. A learned potential (PET-OMat) chose its cut and starting positions, from which r²SCAN+rVV10 relaxed it, with its middle held. A reconstruction may have been missed.", "The values leave out spin–orbit coupling."], "caution": "The crystal's structure or ground state is in some doubt; see the notes after the results.", "structure": {"cell": {"a": 7.902, "b": 4.179, "c": 10.343}, "sites": [["La", "4c", 0.2233, 0.25, 0.1559], ["As", "4c", 0.0879, 0.25, 0.4615], ["Te", "4c", 0.0919, 0.25, 0.8491]], "relaxed_in": "r²SCAN+rVV10", "starting_structure": "a measured one from the Crystallography Open Database", "slab": {"atoms": 36, "thickness_A": 31.0, "surface_cell": {"a": 4.18, "b": 7.9, "gamma": 90.0}}}, "values": {"surface_energy_J_per_m2": 1.01, "ionisation_energy_eV": 4.08, "electron_affinity_eV": 3.86, "ionisation_energy_hse06_eV": 4.14, "electron_affinity_hse06_eV": 3.71, "gap_at_face_eV": 0.22, "tensile_surface_stress_averaged_over_directions_N_per_m": -0.1, "outer_atoms_move_out_from_slab_middle_A": {"Te": 0.15, "La": -0.37}}, "ground_state": {"method": "r²SCAN+rVV10", "program": "dft", "energy_above_hull_meV_per_atom": 0, "magnetic_order": "none"}, "notes_on_the_results": {"notes": ["The remaining notes are on the crystal's structure and ground state.", "In r²SCAN+rVV10, a gap as narrow as this crystal's is often half the real one, or less."]}, "run_times": {"this_property": ["The learned potential PET-OMat, first guess at the structure, which DFT may not use (12 atoms): 10 s on 4 vCPUs (AMD EPYC).", "The learned potential PET-OMat, screening and relaxations of candidate slabs, 3 runs (at most 128 atoms): from 32 s (1 face) to 4.2 min (14 faces) on 16 vCPUs, summing to 5.8 min.", "r²SCAN+rVV10 relaxation in a fixed cell, 6 runs (cell with vacuum): from 25 s (24 atoms, 12 k-points, 5 steps) to 4.6 min (72 atoms, 10 k-points, 6 steps) on 16 vCPUs (AMD EPYC), summing to 9.9 min.", "r²SCAN+rVV10 relaxation in a fixed cell (120 atoms, 10 k-points, cell with vacuum, 7 steps): 9.1 min on 32 vCPUs (AMD EPYC).", "r²SCAN+rVV10 single point, 14 runs: from 15 s (24 atoms, 64 k-points) to 7.5 min (120 atoms, 21 k-points, cell with vacuum) on 16 vCPUs (AMD EPYC), summing to 34 min.", "r²SCAN+rVV10 single point, 5 runs: from 23 s (12 atoms, 112 k-points) to 31 s (24 atoms, 12 k-points, cell with vacuum) on 4 vCPUs (AMD EPYC), summing to 2.3 min.", "r²SCAN+rVV10 single point with band energies, 2 runs (36 atoms, cell with vacuum): 57 s (21 k-points, bands at 21 k-points) and 96 s (28 k-points, bands at 26 k-points) on 16 vCPUs (AMD EPYC).", "r²SCAN+rVV10 single point with band energies, 2 runs (12 atoms, bands at 1 k-point): 13 s (72 k-points) and 15 s (48 k-points) on 4 vCPUs (AMD EPYC).", "HSE06 single point with band energies, 2 runs (12 atoms, 48 k-points): 38 s (bands at 1 k-point) and 57 s (bands at 4 k-points) on 16 vCPUs (AMD EPYC).", "HSE06 single point, 2 runs (24 atoms, cell with vacuum): 77 s (8 k-points) and 1.8 min (12 k-points) on 16 vCPUs (AMD EPYC).", "HSE06 single point (72 atoms, 6 k-points, cell with vacuum): 5.3 min on 32 vCPUs (AMD EPYC).", "Together these used 23 vCPU-hours.", "These runs were for 4 cuts of its faces together."]}}